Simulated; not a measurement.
{"formula": "LiYbAlCl6", "space_group": "P-31c", "property": "spin–orbit splittings at the band edges", "method": {"name": "r²SCAN with spin–orbit coupling", "program": "dft", "known_error": "In our tests on 11 semiconductors with no atom heavier than tellurium, r²SCAN's split-off energies were typically 5% under the measured ones (in Carrier and Wei, arXiv:cond-mat/0403409), while its gaps are usually too narrow, and its spin splittings have had only one test against measurement (Sakano et al., arXiv:1205.3005)."}, "notes": ["The bands, and so the gap, were made self-consistent with spin–orbit coupling, with no atom moved.", "The crystal has an inversion, which with time reversal keeps every level twofold, so no band's spins are split.", "The remaining notes are on the crystal's structure and ground state.", "r²SCAN binds trivalent Yb too weakly, by about 0.6 eV for each Yb atom beyond its usual error, and divalent YbCl₂ by 0.4, in our tests against measurement.", "r²SCAN puts ytterbium's filled 4f states too high, so the real gap may be much wider than r²SCAN's.", "With spin–orbit coupling a gap in r²SCAN is usually too narrow, so it needn't be nearer the real one than the gap without."], "structure": {"cell": {"a": 6.287, "c": 11.758}, "sites": [["Li", "2c", "1/3", "2/3", 0.25], ["Yb", "2b", 0, 0, 0], ["Al", "2d", "2/3", "1/3", 0.25], ["Cl", "12i", 0.0227, 0.3684, 0.6358]], "relaxed_in": "r²SCAN", "starting_structure": "a calculated one from the Open Quantum Materials Database"}, "values": {"r²SCAN_gap_without_the_coupling_eV": 1.09, "r²SCAN_gap_with_the_coupling_eV": 0.58, "valence_top_at": "Γ", "conduction_bottom_at": "M", "valence_spin_splitting_meV": 0, "valence_spin_splitting_coefficient_α_eV_Å": 0, "conduction_spin_splitting_meV": 0, "conduction_spin_splitting_coefficient_α_eV_Å": 0}, "ground_state": {"method": "r²SCAN", "program": "dft", "energy_above_hull_meV_per_atom": 58, "magnetic_order": "none"}, "notes_on_the_results": {"notes": ["Without the coupling, neither edge is a threefold level that lies clear of the other bands, so no split-off energy is given."]}, "run_times": {"this_property": ["r²SCAN+SOC single point with band energies (18 atoms, 32 k-points, with a search for the band edges over many further k-points): 15 s on 16 vCPUs (Intel Xeon)."]}}